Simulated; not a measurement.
{"title": "SnCl₂(g) + H* → SnHCl₂*, at a surface Sn atom next to Ge on H-covered Ge(001)-2×1", "sort": "insertion in a surface bond", "process": "epitaxy on Ge from the vapour, or its doping, pretreatment or contamination", "equation": "SnCl₂(g) + H* → SnHCl₂*", "surface": "H-covered Ge(001)-2×1: rows of dimers, eight to a cell. Each dangling bond bears H. The site is the two atoms of one dimer (Sn and Ge), which each bear H. The step takes place at the first of those two atoms. In the equation, * marks a group on the surface.", "molecules": ["tin dichloride"], "series": [{"series": "insertion in a surface bond, as the reaction changes (crystal: Ge; face: (001)-2×1; cover of the other sites: H; at a surface Sn atom next to Ge)", "what_changes": "the reaction", "here": "SnCl₂(g) + H* → SnHCl₂*"}, {"series": "insertion in a surface bond, as the site's atoms change (reaction: SnCl₂(g) + H* → SnHCl₂*; crystal: Ge; face: (001)-2×1; cover of the other sites: H)", "what_changes": "the site's atoms", "here": "at a surface Sn atom next to Ge"}], "method": {"slab": "The slab has 7 atomic layers, and was built at the bulk's r²SCAN+rVV10 lattice constants. Its lowest two layers are held, as is the underside's ending of H. The top's reconstruction and cover were chosen, and weren't tested against others. For this record DFT relaxed all but the 64 held atoms of the slab's 160 (SnGe₁₁₁H₄₈), in a periodic cell of 16.00 by 16.00 Å at 90° (2.56 nm²) that is 27.5 Å high.", "dft": "Plane-wave PAW DFT in our DFT code, with a cutoff of 510 eV (around which the plane waves fade out), the single k-point (0.25, 0.25), Gaussian smearing of 0.02 eV and a dipole correction. Each gas is one molecule in a box, at the same cutoff. Structures were converged on r²SCAN+rVV10's own forces, to 0.03 eV/Å unless a doubt says otherwise, by our optimiser, in which a learned potential only chooses the next point. Each energy is then a single point with a search for lower electronic states, magnetic ones included. The values in HSE06-D3(BJ), rev-vdW-DF2 and RPBE are such single points on r²SCAN+rVV10's structures, and not those methods' own minima or saddles. RPBE has no dispersion term, so can put a state that dispersion binds, as it does a large adsorbed molecule, far too high.", "search": "Paths were searched with the potential PET-MAD (PET-MAD-S 1.6, learned from r²SCAN without spin), with D3(BJ) added. From 1 choice of reacting atoms it relaxed 112 poses with the bonds half made, tried to climb from 16 of them to saddles, and drove the bonds from 10 other starts, and found 12 paths, repeats included. 3 of the lowest paths were then tried in DFT. The record gives one that runs downhill from the gas if there is one, and otherwise the lowest, preferring those without side reactions. Each saddle has a negative curvature in DFT, and was followed down on both sides. A lower path, or another reaction altogether, may exist. Any barrier between the gas and the path's start wasn't searched for in DFT.", "clusters": "A value “on a cluster” is the slab's in HSE06-D3(BJ), plus the named method's less HSE06-D3(BJ)'s on H10Cl2Ge3Sn2, which is cut from each structure around the reacting atoms, with H on its 8 cut bonds. A gas is its own cluster. Those runs are our DFT code's, all-electron and scalar-relativistic, with the functionals in x2c-TZVPPall with added diffuse functions, and with no counterpoise correction. CCSD(T) is on restricted Hartree–Fock orbitals, with a frozen core and frozen natural orbitals, in x2c-TZVPPall, and MP2 adds the step to x2c-QZVPPall with diffuse functions, without extrapolating. Whatever the cluster leaves out, such as most of a molecule's binding by dispersion, stays the hybrid's. As a test of the cut, the change from r²SCAN+rVV10 to HSE06-D3(BJ) in the barrier differs by 0.00 eV between cluster and slab, or 0% of that value.", "zero_point_terms": "They are harmonic, from the vibrations of 9 atoms at and around the reacting bonds, with all the others held. Each is for r²SCAN+rVV10's own states, and needn't suit a method whose value is between others.", "warnings": "The optimiser's points go through the program's interface for dynamics, which can warn of a trajectory's energy whenever the search jumps to an unrelated structure. A real change of electronic state at a given structure shows against its single point, and is then listed as a doubt."}, "known_errors": ["This sort of step hasn't been checked against measurements. Where 17 of our saddles' energies from the gas were set against experiments, mostly for small molecules on silicon and metals, r²SCAN+rVV10 was off by 0.38 eV on average (70% of their mean size), and too low in 16. On the same structures the error was 0.30 eV (55%) in rev-vdW-DF2, 0.28 eV (51%) in RPBE.", "In 94 random steps of this kind, a second search with two to four times the tries found a path more than 0.1 eV lower, or one with no barrier, in 6, where barriers averaged 1.0 eV. Six slower ones hadn't ended, and neither search can find a mechanism that wasn't among its routes.", "On our structures, mostly of non-metals, VASP's single points repeated 133 of r²SCAN+rVV10's barriers to 0.008 eV on average (1% of their mean size), and 159 reaction energies to 0.012 eV (1%). A finer k-mesh moved such values by under 0.01 eV on average (under 1%), and by 0.17 eV at most.", "Energies are electronic ones, extrapolated to no smearing, with no zero-point, thermal or entropy terms and no spin–orbit coupling. They hold for this slab and coverage, and the slab's size wasn't varied for this case."], "reacting_bonds": {"site_and_mechanism": "the Sn atom enters the Sn–H bond", "bonds_to_form": ["Sn161–Sn11", "Sn161–H159"], "bonds_to_break": ["Sn11–H159"]}, "outcome": "One saddle was found on the path.", "values": [{"quantity": "barrier", "definition": "The energy of the saddle less that of the path's start.", "eV": {"r²SCAN+rVV10": 1.22, "CCSD(T) on a cluster": 1.32, "HSE06-D3(BJ)": 1.25, "rev-vdW-DF2": 1.18, "RPBE": 0.97, "ωB97M-V on a cluster": 1.36}, "agreement": "The slab's 3 methods with dispersion span 0.07 eV, or 6% of r²SCAN+rVV10's value.", "zero_point_term_to_add_eV": {"r²SCAN+rVV10": -0.03}}, {"quantity": "saddle's energy from the gas", "definition": "The energy of the saddle less that of the reactants apart. It's negative where the saddle lies below the gas's level.", "eV": {"r²SCAN+rVV10": 0.37, "CCSD(T) on a cluster": 0.46, "HSE06-D3(BJ)": 0.26, "rev-vdW-DF2": 0.46, "RPBE": 1.11, "ωB97M-V on a cluster": 0.5}, "agreement": "The slab's 3 methods with dispersion agree on the sign, and span 0.20 eV, or 54% of r²SCAN+rVV10's value. RPBE, without dispersion, has the same sign as r²SCAN+rVV10.", "zero_point_term_to_add_eV": {"r²SCAN+rVV10": -0.01}}, {"quantity": "reverse barrier", "definition": "The energy of the saddle less that of the path's end.", "eV": {"r²SCAN+rVV10": 1.24, "CCSD(T) on a cluster": 1.34, "HSE06-D3(BJ)": 1.3, "rev-vdW-DF2": 1.07, "RPBE": 1.14, "ωB97M-V on a cluster": 1.41}, "agreement": "The slab's 3 methods with dispersion span 0.23 eV, or 19% of r²SCAN+rVV10's value.", "zero_point_term_to_add_eV": {"r²SCAN+rVV10": -0.04}}, {"quantity": "largest rise", "definition": "Each method's own largest rise from one state to a later one, between the reactants and the products, among the states that it calculated. In r²SCAN+rVV10 it's from the path's start to the saddle.", "eV": {"r²SCAN+rVV10": 1.22, "CCSD(T) on a cluster": 1.32, "HSE06-D3(BJ)": 1.25, "rev-vdW-DF2": 1.18, "RPBE": 1.11, "ωB97M-V on a cluster": 1.36}, "agreement": "The slab's 3 methods with dispersion span 0.07 eV, or 6% of r²SCAN+rVV10's value.", "zero_point_term_to_add_eV": {"r²SCAN+rVV10": -0.03}}, {"quantity": "adsorption energy", "definition": "The energy of the path's start less that of the reactants apart. It's negative where the gas binds, before it reacts. Only places near the reacting sites were searched.", "eV": {"r²SCAN+rVV10": -0.84, "CCSD(T) on a cluster": -0.86, "HSE06-D3(BJ)": -0.99, "rev-vdW-DF2": -0.72, "RPBE": 0.15, "ωB97M-V on a cluster": -0.86}, "agreement": "The slab's 3 methods with dispersion agree on the sign, and span 0.27 eV, or 32% of r²SCAN+rVV10's value. RPBE, without dispersion, has the opposite sign to r²SCAN+rVV10.", "zero_point_term_to_add_eV": {"r²SCAN+rVV10": 0.02}}, {"quantity": "reaction energy", "definition": "The energy of the path's end less that of the reactants apart. It's negative where the step releases energy. The product is the minimum in which this path ends, and may not be the lowest.", "eV": {"r²SCAN+rVV10": -0.87, "CCSD(T) on a cluster": -0.88, "HSE06-D3(BJ)": -1.04, "rev-vdW-DF2": -0.6, "RPBE": -0.03, "ωB97M-V on a cluster": -0.91}, "agreement": "The slab's 3 methods with dispersion agree on the sign, and span 0.44 eV, or 51% of r²SCAN+rVV10's value.", "zero_point_term_to_add_eV": {"r²SCAN+rVV10": 0.03}}], "rate_constants": {"about": "log₁₀ of rates in s⁻¹ over one saddle at one site, by harmonic transition-state theory. Each takes its method's energies, and r²SCAN+rVV10's quantum vibrations of the atoms that the zero-point terms cover, with those under 50 cm⁻¹ raised to that. The spread is that of the methods with dispersion. It isn't the whole error, since tunnelling, other paths, anharmonic motion and the other atoms' entropy are left out. None is given where a barrier is too low for the theory, or from a molecule that the method binds by under 3kT. They haven't been checked against measurements, and aren't rates of growth or etching.", "tables": [{"of": "From the gas over the saddle. It's for a free site and an ideal gas at 1 Torr, and holds while adsorbed molecules mostly desorb again. None is given where they would mostly fill the site.", "rates": [{"celsius": 300, "log10_per_second": {"r²SCAN+rVV10": -2.6, "CCSD(T) on a cluster": -3.4, "HSE06-D3(BJ)": -1.7, "rev-vdW-DF2": -3.4, "RPBE": -9.1, "ωB97M-V on a cluster": -3.8}, "spread_in_decades": 2.1}, {"celsius": 400, "log10_per_second": {"r²SCAN+rVV10": -2.0, "CCSD(T) on a cluster": -2.7, "HSE06-D3(BJ)": -1.2, "rev-vdW-DF2": -2.7, "RPBE": -7.6, "ωB97M-V on a cluster": -3.0}, "spread_in_decades": 1.8}, {"celsius": 500, "log10_per_second": {"r²SCAN+rVV10": -1.6, "CCSD(T) on a cluster": -2.1, "HSE06-D3(BJ)": -0.8, "rev-vdW-DF2": -2.1, "RPBE": -6.4, "ωB97M-V on a cluster": -2.4}, "spread_in_decades": 1.6}]}, {"of": "From the path's start over the saddle. The molecule can desorb instead, so this doesn't rank gases by how readily they react.", "rates": [{"celsius": 300, "log10_per_second": {"r²SCAN+rVV10": 2.3, "CCSD(T) on a cluster": 1.3, "HSE06-D3(BJ)": 1.9, "rev-vdW-DF2": 2.6, "RPBE": null, "ωB97M-V on a cluster": 1.0}, "spread_in_decades": 1.6}, {"celsius": 400, "log10_per_second": {"r²SCAN+rVV10": 3.8, "CCSD(T) on a cluster": 3.0, "HSE06-D3(BJ)": 3.6, "rev-vdW-DF2": 4.1, "RPBE": null, "ωB97M-V on a cluster": 2.7}, "spread_in_decades": 1.4}, {"celsius": 500, "log10_per_second": {"r²SCAN+rVV10": 5.0, "CCSD(T) on a cluster": 4.3, "HSE06-D3(BJ)": 4.8, "rev-vdW-DF2": 5.2, "RPBE": null, "ωB97M-V on a cluster": 4.0}, "spread_in_decades": 1.2}]}, {"of": "Backwards from the path's end over the saddle.", "rates": [{"celsius": 300, "log10_per_second": {"r²SCAN+rVV10": 2.1, "CCSD(T) on a cluster": 1.2, "HSE06-D3(BJ)": 1.6, "rev-vdW-DF2": 3.7, "RPBE": 3.0, "ωB97M-V on a cluster": 0.6}, "spread_in_decades": 3.1}, {"celsius": 400, "log10_per_second": {"r²SCAN+rVV10": 3.7, "CCSD(T) on a cluster": 3.0, "HSE06-D3(BJ)": 3.2, "rev-vdW-DF2": 5.0, "RPBE": 4.5, "ωB97M-V on a cluster": 2.4}, "spread_in_decades": 2.6}, {"celsius": 500, "log10_per_second": {"r²SCAN+rVV10": 4.9, "CCSD(T) on a cluster": 4.2, "HSE06-D3(BJ)": 4.5, "rev-vdW-DF2": 6.0, "RPBE": 5.5, "ωB97M-V on a cluster": 3.8}, "spread_in_decades": 2.2}]}]}, "states": {"about": "All of these are r²SCAN+rVV10's, unless a key names another method. An atom's number is its place in the cell, and a bonded neighbour is any atom within about 1.3 times the sum of the covalent radii, which at a saddle can be a mere contact. Energies count from the surface before the step, with any arriving gas far away. An imaginary wavenumber is from DFT's curvature along a direction that the optimiser's model gave, so its size is a lower limit. Stiff vibrations are the harmonic ones above 1300 cm⁻¹, of the atoms around the reacting bonds alone. Bader's charges are left out where their basins were doubtful, and on a slab with covalent bonds between like atoms, where their signs can mislead. Löwdin's are on another scale, and are too positive by the electrons that their orbitals miss, as their mean shows. A slab's gap and edges are those of the whole thin slab at its k-points, surface states and underside included, so they aren't the material's own. Those points omit Γ, so they can overstate even the slab's gap, and serve only to compare states. Where a molecule has no bound empty level, its LUMO is a state of its box. The dipole is the whole cell's, and is positive where its positive end is on top.", "in_order": [{"state": "the surface before the step", "is": "a minimum", "lengths_Å": {"Sn11–H159": 1.72}, "stiff_vibrations_per_cm": [1851, 2051], "bonded_neighbours_Å": {"Sn11": "H159 1.72, Ge23 2.61, Ge27 2.61, Ge12 2.67", "H159": "Sn11 1.72"}, "loewdin_charges_e": {"Sn11": 0.34, "H159": -0.07, "mean of all atoms": 0.03}, "gap_eV": {"r²SCAN+rVV10": 1.78, "HSE06-D3(BJ)": 2.17}, "band_edges_from_the_vacuum_eV": {"r²SCAN+rVV10": {"highest_filled": -5.12, "lowest_empty": -3.34}, "HSE06-D3(BJ)": {"highest_filled": -5.29, "lowest_empty": -3.12}}, "dipole_e_Å": 0.19}, {"state": "the arriving gas", "is": "a molecule of SnCl₂", "bonded_neighbours_Å": {"Sn161": "Cl162 2.37, Cl163 2.37"}, "loewdin_charges_e": {"Sn161": 0.79, "mean of all atoms": 0.04}, "homo_lumo_gap_eV": {"r²SCAN+rVV10": 3.53, "HSE06-D3(BJ)": 4.16}}, {"state": "the path's start", "is": "a minimum", "energy_eV": -0.84, "lengths_Å": {"Sn161–Sn11": 3.63, "Sn161–H159": 2.02, "Sn11–H159": 1.82}, "stiff_vibrations_per_cm": [1508, 2054], "bonded_neighbours_Å": {"Sn11": "H159 1.82, Ge23 2.60, Ge27 2.60, Ge12 2.66", "H159": "Sn11 1.82, Sn161 2.02", "Sn161": "H159 2.02, Cl163 2.43, Cl162 2.43"}, "loewdin_charges_e": {"Sn11": 0.44, "H159": -0.14, "Sn161": 0.69, "mean of all atoms": 0.03}, "gap_eV": {"r²SCAN+rVV10": 1.72, "HSE06-D3(BJ)": 2.1}, "dipole_e_Å": 0.31}, {"state": "the saddle", "is": "a saddle", "energy_eV": 0.37, "lengths_Å": {"Sn161–Sn11": 2.92, "Sn161–H159": 1.89, "Sn11–H159": 2.22}, "angles_deg": {"H159–Sn11–Sn161": 40, "Sn11–H159–Sn161": 90}, "imaginary_wavenumber_per_cm": 165, "stiff_vibrations_per_cm": [1329, 2058], "bonded_neighbours_Å": {"Sn11": "Ge27 2.59, Ge23 2.59, Ge12 2.74, Sn161 2.92", "H159": "Sn161 1.89", "Sn161": "H159 1.89, Cl162 2.39, Cl163 2.39, Sn11 2.92"}, "loewdin_charges_e": {"Sn11": 0.35, "H159": -0.14, "Sn161": 0.6, "mean of all atoms": 0.03}, "gap_eV": {"r²SCAN+rVV10": 1.12, "HSE06-D3(BJ)": 1.48}, "dipole_e_Å": -0.33}, {"state": "the path's end", "is": "a minimum", "energy_eV": -0.87, "lengths_Å": {"Sn161–Sn11": 2.79, "Sn161–H159": 1.72, "Sn11–H159": 4.15}, "stiff_vibrations_per_cm": [1883, 2063], "bonded_neighbours_Å": {"Sn11": "Ge27 2.61, Ge23 2.61, Ge12 2.67, Sn161 2.79", "H159": "Sn161 1.72", "Sn161": "H159 1.72, Cl162 2.36, Cl163 2.37, Sn11 2.79"}, "loewdin_charges_e": {"Sn11": 0.17, "H159": -0.08, "Sn161": 0.84, "mean of all atoms": 0.03}, "gap_eV": {"r²SCAN+rVV10": 1.77, "HSE06-D3(BJ)": 2.16}, "dipole_e_Å": -0.11}]}, "structures": {"about": "Positions in Å of the reacting groups and the atoms that hold them, with the vacuum along +z. The slab is periodic in its plane, so two bonded atoms may be printed a cell apart. The minima and saddles are r²SCAN+rVV10's.", "the path's start": "Sn11 8.85 8.00 15.41; Ge12 11.50 8.00 15.34; Ge23 8.08 5.89 14.09; Ge27 8.08 10.11 14.09; H159 8.45 8.00 17.19; Sn161 6.90 8.00 18.47; Cl162 5.95 9.83 17.19; Cl163 5.95 6.16 17.20", "the saddle": "Sn11 8.68 8.00 15.32; Ge12 11.41 8.00 15.41; Ge23 8.07 5.85 14.01; Ge27 8.07 10.15 14.00; H159 6.57 8.02 16.02; Sn161 7.16 7.95 17.81; Cl162 5.76 9.80 18.38; Cl163 5.77 6.06 18.22", "the path's end": "Sn11 8.76 8.01 15.46; Ge12 11.43 8.00 15.38; Ge23 8.09 5.91 14.06; Ge27 8.07 10.11 14.06; H159 7.28 8.47 19.30; Sn161 7.79 7.46 18.02; Cl162 9.43 6.05 18.97; Cl163 5.95 6.02 17.65"}, "run_times": ["relaxations with the learned potential PET-MAD and D3(BJ) (160 atoms): 27 s on 8 vCPUs (AMD EPYC).", "search for the step's paths with the learned potential PET-MAD and D3(BJ) (163 atoms): 4,292 s on 16 vCPUs (AMD EPYC).", "r²SCAN+rVV10 relaxation in our DFT code, with the learned potential PET-MAD choosing the steps, 4 runs (160 to 163 atoms): 128 to 201 s each on 16 vCPUs (AMD EPYC, Intel Xeon 6975P-C).", "r²SCAN+rVV10 single point in our DFT code, with a search for lower electronic states, 7 runs (160 to 163 atoms): 227 to 1,243 s each on 16 vCPUs (AMD EPYC, Intel Xeon 6975P-C, Intel Xeon Platinum 8488C).", "r²SCAN+rVV10 relaxation of a molecule in our DFT code, with the learned potential PET-MAD choosing the steps (3 atoms): 27 s on 8 vCPUs (AMD EPYC 9755).", "r²SCAN+rVV10 single point of a molecule in our DFT code, with a search for lower electronic states (3 atoms): 41 s on 8 vCPUs (Intel Xeon).", "r²SCAN+rVV10 search for saddles and their ends in our DFT code, with the learned potential PET-MAD choosing the steps (163 atoms): 2,238 s on 16 vCPUs (AMD EPYC).", "rev-vdW-DF2 single point of a molecule in our DFT code, with a search for lower electronic states (3 atoms): 28 s on 8 vCPUs (Intel Xeon).", "RPBE single point of a molecule in our DFT code, with a search for lower electronic states (3 atoms): 9 s on 8 vCPUs (Intel Xeon).", "HSE06-D3(BJ) single point of a molecule in our DFT code, with a search for lower electronic states (3 atoms): 26 s on 8 vCPUs (Intel Xeon).", "rev-vdW-DF2 single point in our DFT code, with a search for lower electronic states (160 atoms): 245 s on 16 vCPUs (AMD EPYC).", "RPBE single point in our DFT code, with a search for lower electronic states (160 atoms): 249 s on 16 vCPUs (Intel Xeon).", "a run of our DFT code that needed more memory (160 atoms): 667 s on 16 vCPUs (Intel Xeon).", "HSE06-D3(BJ) single point in our DFT code, with a search for lower electronic states (160 atoms): 2,155 s on 32 vCPUs (Intel Xeon).", "rev-vdW-DF2 single points on 3 structures in our DFT code, with a search for lower electronic states (163 atoms): 958 s on 16 vCPUs (Intel Xeon 6975P-C).", "RPBE single points on 3 structures in our DFT code, with a search for lower electronic states (163 atoms): 812 s on 16 vCPUs (Intel Xeon 6975P-C).", "HSE06-D3(BJ) single points on 3 structures in our DFT code, with a search for lower electronic states (163 atoms): 144 s on one H100.", "r²SCAN+rVV10 force constants by finite differences in our DFT code, 4 runs (160 to 163 atoms): 1,401 to 3,343 s each on 16 vCPUs (AMD EPYC 9755, Intel Xeon, Intel Xeon 6975P-C, Intel Xeon Platinum 8488C).", "r²SCAN+rVV10 force constants by finite differences in our DFT code (3 atoms): 81 s on 8 vCPUs (Intel Xeon).", "single points of a molecule or a capped cluster in HSE06-D3(BJ), ωB97M-V, r²SCAN+rVV10, in a triple-zeta basis, in our DFT code, 5 runs (3 to 17 atoms): 7 to 49 s each on 8 vCPUs (AMD EPYC, Intel Xeon).", "CCSD(T) of a molecule or a capped cluster in a triple-zeta basis, with MP2 in a quadruple-zeta one, in our DFT code (14 atoms): 44 s on 16 vCPUs (Intel Xeon).", "CCSD(T) of a molecule or a capped cluster in a triple-zeta basis, with MP2 in a quadruple-zeta one, in our DFT code (3 atoms): 12 s on 8 vCPUs (Intel Xeon).", "CCSD(T) of a molecule or a capped cluster in a triple-zeta basis, with MP2 in a quadruple-zeta one, in our DFT code, 3 runs (17 atoms): 98 to 251 s each on 32 vCPUs (AMD EPYC, Intel Xeon)."]}